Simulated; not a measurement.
{"film": "amorphous In–Al–Zn oxide (In:Al:Zn = 3:1:2)", "defect": "one added H", "series": "Added H atoms in amorphous In–Al–Zn oxide (In:Al:Zn = 3:1:2), from site to site", "method": "Plane-wave PAW DFT in our DFT code, at the one k-point (¼, ¼, ¼) and at the film's own fixed lattice. r²SCAN found the structures, with the middle of a smooth cutoff at 330 eV in the searches and then at 540 eV. HSE06, DD-PBE0 and HISS are single points at those structures, at 510 eV. DD-PBE0 has 1/ε∞ = 0.274 of exact exchange, by the film's calculated ε∞, and HISS is a double range-separated hybrid. An even number of electrons was relaxed without spin, and then tested for a lower magnetic state in r²SCAN, but in the hybrids only at saddles with a narrow gap. \"HSE06, relaxed\" is no single point, but has each structure converged again in HSE06. At each charge DFT relaxed starting structures about the site, and for a full shell that stayed there a learned potential proposed more. The lowest form at the site was taken, which needn't be the lowest in the cell. Where hops were searched, it then settled, step by step, into any lower minimum that it reaches with its electrons kept, either over less than 0.2 eV or, if that minimum is no hop away, by a way no higher than its lowest hop. Values are for the settled form unless they say otherwise. H was searched throughout one sphere, of radius 3.5 Å about an O, so its forms lie at different places. At +1 it's a hydroxyl. At −1 it was searched as H⁻ on metal, and separately as a hydroxyl beside two electrons that metals trap within 4.2 Å of the H, and a level takes the lower of those in each method unless it says otherwise. That second search mostly began by drawing two metals together as the O between them made way, or by making room for a lone pair on any Sn, Sb or Ge. It had no learned potential, hops or settling, so how fast its form arises is unknown, and charge 0 wasn't started from it. A formation energy has the Fermi level at the conduction edge, counts O from ½O₂ and H from ½H₂ at rest, and has Kumagai and Oba's correction for a charge's images. A level (q/q′) is the Fermi level at which those charges tie. Levels are counted from the same method's conduction edge in the perfect cell, with its atoms at rest, so a negative one is in the gap and a positive one in the band. That edge is at Γ, from a 2×2×2 mesh. Electrons that spread over more than a quarter of the atoms are the band's, and give no value. Atoms' shares and charges, lengths and harmonic wavenumbers are r²SCAN's. A free energy adds the ideal gas and three modes for each atom that comes or goes, and no other change in the film's vibrations or edges. To see whether the glass itself had relaxed, each full shell's form was undone, with any missing O put back in the best of up to 25 holes. A form one hop away wasn't, and may include such a gain. It's the end of one of the lowest few hops, and others may end lower. A metal counts as bonded to O and to H within 2.65 and 2.45 Å for In, 2.35 and 2.2 Å for Al and 2.5 and 2.25 Å for Zn. A bond to O is broken or made if it passes that by 0.15 Å on both sides. Coordinates are in Å from the O, the vacant site, the H or the middle of two H.", "film's_making": "The film is modelled by 6 cubic and periodic cells of 154 atoms, with no surface and no hydrogen of their own. They're fully oxidised (In at +3, Al at +3, Zn at +2), so no cation dopes them, and they have no carriers. A learned potential cooled each from a melt, at 30 K/ps from 1,900 to 700 K, at no pressure. Its cations began mixed at random, and cells so small can't show whether they would separate. r²SCAN relaxed the cells to zero pressure, though a cube keeps a shear stress, mostly of 1 to 2 GPa, and aged them: it put a vacancy (neutral, and +2) or a proton at each O, or a hydride beside each metal atom, relaxed, undid that and relaxed again, and kept forms that were over 0.04 eV lower with no O–O or metal–metal bond. A wider search can still find lower ones. A sputtered or ALD film isn't made so, and its structure may differ.", "known_errors": "A random sample of defects was repeated, across some tens of amorphous oxides of In or Sn with various other cations. At the same structures, 34 r²SCAN levels differed in VASP by 0.03 eV, and 70 formation energies by 0.05 (root mean squares; 2 and 4% of the gap). From each method's conduction edge, 136 levels lay on average 0.53 eV higher in r²SCAN than in the RPA with G₀W₀'s edge, and 0.38 higher in HSE06 (20 and 14% of G₀W₀'s gap). DD-PBE0's and HISS's differed from the RPA's by 2 and 4% of it (root mean squares), though their gaps are 19 and 23% wider. None of those was a one-electron level, or that of a hydroxyl's own search. At 16 sites in ten oxides with other cations than In, Ga and Zn, about 50% more starts were added to r²SCAN's search for a hydroxyl at −1. Fourteen kept their energy within 0.05 eV. One came out 0.09 eV higher, and one 0.74 lower, which lowers its level by about a third of r²SCAN's gap. The following tests are of the same methods in amorphous In–Ga–Zn oxides. At 34 sites r²SCAN's search was repeated with twice the effort and another seed. Of their 60 forms, 49 kept their energy within 0.05 eV. Seven came out lower, by up to 0.4 eV (about 30% of r²SCAN's gap), and four higher, by up to 0.75. Forms in five compositions were relaxed again in cells eight times as large, in r²SCAN at the lower cutoff and with no new search. Some bare vacancies then gave their electrons to the band, and fell by 0.4 to 1.5 eV (30% of r²SCAN's gap or more), so the small cell can hold forms that a film wouldn't. They were all three neutral ones whose filled level lay within 0.3 eV of the conduction edge, three of 13 from there to 0.7, and seven of nine at +1 within 0.6, but none of 13 deeper forms. With electrons kept at the defect, 39 levels moved by 0.05 eV (root mean square; 4% of that gap), and 81 formation energies by 0.06, but 20 others, in which more than five atoms move over 0.5 Å, by 0.18 (15%). Those tests were made before the hydroxyl was searched at −1. With about twice the starts its energy stayed within 0.05 eV at 17 of 24 sites, fell at six, by up to 0.3 eV (about 25% of r²SCAN's gap), and rose at one, by 0.4. A site then also starts from the whole cell's other minima, which lowered about one in eight, by a median of 0.3 eV and up to 1.2. Others may be missed by as much. In cells eight times as large, 20 forms with two electrons trapped beside one H were relaxed again too. Five of the nine whose filled level lay over r²SCAN's conduction edge or within 0.3 eV of it gave them to the band, but none of 11 deeper ones. With their electrons kept, their levels moved by 0.05 eV (root mean square; 3% of r²SCAN's gap). With the hydroxyl, 13 r²SCAN levels differed in VASP by 0.02 eV (2% of the gap), and 11 lay on average 0.57 eV over the RPA's, HSE06's 0.36 over, DD-PBE0's 0.04 under and HISS's 0.06 over (19, 12, 1 and 2% of G₀W₀'s gap). The correction for images puts its whole charge at the H, which by a model of two point charges lowers its level by about 0.02 eV.", "lab_check": "Nothing that this method gives for defects in this film has been checked against measurements. Against six measured amorphous oxides with Sn or Mg, HSE06's gaps were on average 31% too narrow, and HISS's and DD-PBE0's 12 and 15% off (root mean squares). What follows is of the same method in oxides of In, Ga and Zn alone. We found no measured thermodynamic level or formation energy of this defect in an amorphous film, so those and their trends with composition are unchecked. r²SCAN and HSE06 make H a shallow donor in crystalline ZnO, In₂O₃ and β-Ga₂O₃, as H or muonium is observed to be, while DD-PBE0 and HISS put its (+1/−1) level 0.3 eV under β-Ga₂O₃'s conduction edge. In dense amorphous InGaZnO₄ each method makes the lowest H⁺ stabler than the lowest H⁻ up to the conduction edge, in all eight cells, and in HSE06 no neutral atom was stable at any of 58 sites, as measured carriers and muons imply. A hydroxyl beside two trapped electrons, which was searched after that check, is stabler than the cell's lowest H⁺ at the edge in one of them in DD-PBE0 and HISS, and in none in r²SCAN or HSE06. With no bar set, H⁻'s filled level there (at the 50 or so sites where it stood out from the valence band) was on average 27% shallower in HSE06 than a measured state that grows with H but may be OH's, and 3 to 6% deeper in HISS and DD-PBE0. Five of hydrogen's harmonic wavenumbers in crystalline ZnO and In₂O₃ were 5.3% from measured ones in r²SCAN (root mean square, with the stretches' anharmonicity taken out), which just misses our bar of 5%. HSE06's gap of amorphous InGaZnO₄ is 21% under measured ones, and DD-PBE0's and HISS's are 8 to 9% over.", "cell": {"atoms": "In33 Al11 Zn22 O88", "side_Å": 12.48, "film's_density_g/cm³": 5.88}, "site": "cell 1, site 115, an O that was chosen at random, apart from its cell's others", "cell's_gap_eV": {"r²SCAN": 1.4, "HSE06": 2.49, "DD-PBE0": 3.41, "HISS": 3.39, "HSE06, relaxed": 2.54}, "calculated_static_permittivity_in_the_correction": 13.8, "charges": [{"charge": "+1", "starting_structures": "57, of which 27 went to another place or bonding", "hydrogen_is": "a hydroxyl", "hydrogen": [{"nearest_O_Å": 0.978, "next_O_Å": 2.04, "between_those_O_Å": 3.0, "nearest_O's_metals": "Zn at 2.00 Å (4 O), In at 2.27 Å (6 O), In at 2.37 Å (6 O)", "Bader_charge_e": 0.59}], "from_the_chosen_site_Å": 3.95, "film's_change": {"furthest_move": "O by 1.17 Å", "move_over_0.5_Å": "5 O and 1 Zn", "bonds_broken": "2 In–O and 4 Zn–O", "bonds_made": "2 In–O, 1 Al–O and 2 Zn–O"}, "atoms_within_3.5_Å_xyz": "H 0.00 0.00 0.00; O 0.39 0.60 0.67; O -0.60 -0.87 -1.75; O -0.53 -1.88 1.25; Zn 2.18 0.93 -0.18; In -2.47 -0.18 -1.03; In -0.32 2.71 0.23; In 0.94 -0.89 2.43; Zn 1.49 -1.37 -1.99; O -1.99 1.91 -1.03; O 1.27 2.44 -1.19; Zn -0.76 -2.75 -0.94; O 2.96 -0.62 -0.97; Al -2.10 -1.59 2.05; O -3.14 -0.92 0.82", "H's_wavenumbers_cm⁻¹": [3496, 1011, 767], "formation_energy_eV": {"r²SCAN": -0.73, "HSE06": -0.51, "DD-PBE0": -0.11, "HISS": -0.09, "HSE06, relaxed": -0.48}, "of_which_the_images'_correction_in_r²SCAN_eV": 0.09}, {"charge": "0", "searched_without": "any start from the hydroxyl beside trapped electrons, which with one electron may be a form too, and the lowest", "starting_structures": "2, of which 2 gave electrons to the conduction band", "no_form": "r²SCAN found none here, and the hybrids weren't tried."}, {"charge": "−1", "searched_as": "H⁻ on metal", "starting_structures": "45, of which 8 went to another place or bonding and 10 gave electrons to the conduction band", "hydrogen_is": "H on metal", "hydrogen": [{"nearest_O_Å": 2.276, "its_metals": "In at 1.73 Å (4 O), Zn at 1.94 Å (4 O)", "Bader_charge_e": -0.39}], "from_the_chosen_site_Å": 2.27, "film's_change": {"furthest_move": "O by 1.06 Å", "move_over_0.5_Å": "1 O", "bonds_broken": "1 In–O and 1 Zn–O", "bonds_made": "1 Al–O"}, "atoms_within_3.5_Å_xyz": "H 0.00 0.00 0.00; In -0.71 0.83 -1.34; Zn -1.51 -0.91 0.82; O -0.43 0.17 2.23; Al 0.60 1.49 1.66; O 1.98 1.05 0.77; Zn 2.40 -0.70 0.08; O 0.10 -0.99 -2.44; O -0.81 -2.57 0.02; O -2.68 0.42 -0.25; O -0.29 2.86 1.02; O 2.57 0.11 -1.74; Zn 0.65 -2.65 -1.49; O 2.02 -2.55 0.54; O -0.13 2.79 -1.83; Zn 0.63 -1.23 3.14", "H's_wavenumbers_cm⁻¹": [1769, 834, 670], "highest_filled_Kohn–Sham_level_with_over_8%_on_H,_where_near_or_over_the_valence_edge_eV": {"r²SCAN": -1.01, "HSE06": -1.94, "DD-PBE0": -2.85, "HISS": -2.77, "HSE06, relaxed": -1.98}, "formation_energy_eV": {"r²SCAN": 1.42, "HSE06": 1.23, "DD-PBE0": 0.83, "HISS": 0.86, "HSE06, relaxed": 1.19}, "of_which_the_images'_correction_in_r²SCAN_eV": 0.1, "to_add_for_a_free_energy_eV": {"for its H, against 0.05 bar of H₂": {"100 °C": 0.32}}}, {"charge": "−1", "searched_as": "a hydroxyl beside two trapped electrons", "starting_structures": "99, of which 66 gave electrons to the conduction band, 7 trapped their charge elsewhere in the film and 9 went to another place or bonding", "hydrogen_is": "a hydroxyl", "hydrogen": [{"nearest_O_Å": 1.016, "next_O_Å": 1.56, "between_those_O_Å": 2.56, "nearest_O's_metals": "Zn at 1.93 Å (4 O), In at 2.29 Å (6 O), In at 2.37 Å (5 O)", "Bader_charge_e": 0.61}], "trapped_electrons": {"of_the_highest_filled_level": "In with 3 O has 23% (and gains 0.81 e), Zn with 3 O has 12% (and gains 0.23 e)", "closest_of_those_metals": "In–Zn at 2.67 Å, against 3.52 in the perfect film"}, "from_the_chosen_site_Å": 2.95, "film's_change": {"furthest_move": "O by 1.10 Å", "move_over_0.5_Å": "3 O and 1 Zn", "bonds_broken": "2 In–O and 1 Zn–O", "bonds_made": "2 In–O"}, "atoms_within_3.5_Å_xyz": "H 0.00 0.00 0.00; O 0.07 -0.52 0.87; O -0.41 1.01 -1.12; Zn -1.76 -1.04 1.15; Al -1.76 1.69 -0.27; In 0.71 1.41 1.90; O 2.26 -0.62 -0.95; In 1.17 -2.28 -0.29; Zn -1.03 -0.44 -2.35; O -0.62 -2.21 -1.55; O -1.05 2.36 1.18; O -2.81 0.37 0.20; O 1.88 2.19 0.38; Al 2.83 1.00 -0.56; Zn 0.71 1.73 -2.58", "H's_wavenumbers_cm⁻¹": [2733, 1247, 1177], "trapped_electrons'_Kohn–Sham_level_eV": {"r²SCAN": -0.21, "HSE06": -0.76, "DD-PBE0": -1.57, "HISS": -1.24, "HSE06, relaxed": -0.85}, "formation_energy_eV": {"r²SCAN": 0.92, "HSE06": 0.62, "DD-PBE0": 0.23, "HISS": 0.34, "HSE06, relaxed": 0.57}, "of_which_the_images'_correction_in_r²SCAN_eV": 0.06, "relaxed_at_+1,_in_r²SCAN_at_the_lower_cutoff": {"over_the_form_given_at_+1_eV": -0.04, "film's_furthest_atom_from_its_first_place_Å": 0.74}}], "level_(+1/−1)_from_the_conduction_edge_eV": {"r²SCAN": 0.83, "HSE06": 0.56, "DD-PBE0": 0.17, "HISS": 0.22, "HSE06, relaxed": 0.52}, "that_level_with_each_form_at_−1_eV": {"searched as H⁻ on metal": {"r²SCAN": 1.08, "HSE06": 0.87, "DD-PBE0": 0.47, "HISS": 0.48, "HSE06, relaxed": 0.84}, "searched as a hydroxyl beside two trapped electrons": {"r²SCAN": 0.83, "HSE06": 0.56, "DD-PBE0": 0.17, "HISS": 0.22, "HSE06, relaxed": 0.52}}, "stable_charge_at_the_conduction_edge,_before_any_hop": {"r²SCAN": "+1", "HSE06": "+1", "DD-PBE0": "+1", "HISS": "+1", "HSE06, relaxed": "+1"}, "those_methods_agree_on_it": true, "notes": ["At charge +1, it settled outside the places or the bonding that were searched, and the values are for where it went.", "At charge +1, the film doesn't go back once the defect is undone, but in r²SCAN stays 0.30 eV over where it began.", "In the second form at −1, in r²SCAN, the highest filled level lies over the conduction edge or within 0.3 eV of it, so in a larger cell the band may take its electrons."], "note_on_the_runs": "A run of rough relaxations has up to four, with the time of all and the steps of the longest.", "run_times": ["rough r²SCAN relaxations of a search, in our DFT code, 61 runs (154 to 155 atoms): 69 to 1,256 s each on 4 vCPUs (AMD EPYC, AMD EPYC 9755, Intel Xeon).", "relaxations with a learned potential, and not DFT, 2 runs (155 atoms): 6 to 8 s each on one shared H100.", "r²SCAN relaxation and single point, in our DFT code, 5 runs (154 to 155 atoms): 179 to 558 s each on 8 vCPUs (AMD EPYC, AMD EPYC 9755, Intel Xeon).", "single points in HSE06, DD-PBE0, HISS, with the search for lower states, in our DFT code, 4 runs (154 to 155 atoms): 38 to 85 s each on one H100.", "HSE06 relaxation and single point, in our DFT code, 4 runs (154 to 155 atoms): 22 to 24 s each on one H100.", "r²SCAN force constants by finite differences, in our DFT code, 3 runs (155 atoms): 289 to 568 s each on 8 vCPUs (AMD EPYC 9755).", "the molecule H₂ in each method, in our DFT code (2 atoms): 158 s on 8 vCPUs (AMD EPYC).", "single points in r²SCAN, HSE06, DD-PBE0, HISS, with the search for lower states, in our DFT code (154 atoms): 97 s on one H100.", "single points in HSE06, with the search for lower states, in our DFT code (154 atoms): 32 s on one H100."]}